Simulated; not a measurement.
{"formula": "Ca3Mg2Cu2As4", "space_group": "P-3m1", "property": "relaxed structure and formation energy", "method": {"name": "r²SCAN", "program": "dft", "known_error": "On compounds other than oxides and halides in our tests, it missed measured formation enthalpies by 0.06 eV per atom and volumes by 1.6% on average. Its competing phases and elements may have used one too. Put on one zero, their energies agreed within 0.13 meV per atom in nine of ten, but about one magnetic run in fifty ended in another state."}, "notes": ["A learned potential took the relaxation's first steps, and DFT finished it. No distortion of lower symmetry was looked for, except any that an order of spins or orbitals brings, so the crystal may be unstable against one.", "The hull is built from a list of measured and predicted phases of these elements, in the same method. Most of those were relaxed by a learned potential and then loosely by DFT, which in a few left the potential's cell as it was.", "In our tests the cohesive energies of 22 transition metals missed by 0.4 eV per atom on average, and a compound carries its elements' errors in proportion.", "A label such as Ca1 counts that element's sites, in the structure's order.", "Our list of phases has no other structure of this formula, so none was compared."], "caution": "Some of these results are doubtful; see the notes after them.", "values": {"formation_energy_eV_per_atom": -1.023, "energy_above_hull_meV_per_atom": 10, "cohesive_energy_eV_per_atom": 3.65, "band_gap_eV": 0.57, "gap_is_direct": false, "least_direct_gap_eV": 1.07, "density_g_per_cm3": 4.23, "volume_Å3_per_atom": 21.28, "magnetic_order": "none", "dimensions_of_bonding": 3, "is_polar": false, "nearest_neighbours_Å": {"Cu–As": 2.45, "Mg–As": 2.59, "Ca–As": 3.04}, "neighbours": {"Ca1": "6 As at 3.13 Å and 6 Cu at 3.14 Å [CaAs₆ octahedron, angles 85 to 95°]", "Ca2": "6 As (3 at 3.04 and 3 at 3.13 Å) and 3 Cu at 3.13 Å [CaAs₆ octahedron, angles 85 to 93°]", "Mg": "4 As (3 at 2.59 and 1 at 2.75 Å) [MgAs₄ tetrahedron]", "Cu": "3 As at 2.45 Å and 6 Ca (3 at 3.13 and 3 at 3.14 Å) [CuAs₃ trigonal plane]", "As1": "3 Cu at 2.45 Å and 6 Ca at 3.13 Å", "As2": "4 Mg (3 at 2.59 and 1 at 2.75 Å) and 3 Ca at 3.04 Å"}, "shortest_distances_of_other_pairs_Å": {"Mg–Mg": 3.1, "Ca–Mg": 3.61, "Ca–Ca": 3.92}, "lowest_mixture_of_other_formulas": [{"formula": "CaCuAs", "space_group": "P6_3/mmc", "share_of_atoms": 0.545, "formation_energy_eV_per_atom": -0.946, "structure_is_from": "the Materials Project"}, {"formula": "CaMg2As2", "space_group": "P-3m1", "share_of_atoms": 0.455, "formation_energy_eV_per_atom": -1.137, "structure_is_from": "the Materials Project"}], "energy_above_that_mixture_meV_per_atom": 10}, "structure": {"cell": {"a": 4.235, "c": 15.069}, "sites": [["Ca", "1a", 0, 0, 0], ["Ca", "2c", 0, 0, 0.2604], ["Mg", "2d", "1/3", "2/3", 0.4369], ["Cu", "2d", "1/3", "2/3", 0.8689], ["As", "2d", "1/3", "2/3", 0.1302], ["As", "2d", "1/3", "2/3", 0.6195]], "relaxed_in": "r²SCAN", "before_relaxation": {"source": "a calculated one, made by putting other elements into a structure from the Materials Project or the Crystallography Open Database and relaxing it with the learned potential PET-OMat", "space_group": "P-3m1", "cell": {"a": 4.269, "c": 15.167}, "sites": [["Ca", "1a", 0, 0, 0], ["Ca", "2c", 0, 0, 0.2609], ["Mg", "2d", "1/3", "2/3", 0.437], ["Cu", "2d", "1/3", "2/3", 0.8684], ["As", "2d", "1/3", "2/3", 0.13], ["As", "2d", "1/3", "2/3", 0.6203]]}}, "notes_on_the_results": {"notes": ["With a gap as narrow as this crystal's, r²SCAN can put the wrong valley lowest, as it does in Ge.", "Through its 6 As, Ca1 shares faces with 2 Ca, edges with 6 Ca and 6 Cu, and corners with 12 Ca (Ca–As–Ca 134°) and 6 Cu. Through its 6 As, Ca2 shares a face with 1 Ca, edges with 6 Ca, 3 Mg and 3 Cu, and corners with 6 Ca (Ca–As–Ca 134°), 6 Mg and 3 Cu. Through its 4 As, Mg shares edges with 3 Ca and 3 Mg, and corners with 6 Ca and 6 Mg (Mg–As–Mg 110°). Through its 3 As, Cu shares edges with 6 Ca, and corners with 6 Ca and 6 Cu (Cu–As–Cu 120°).", "The formation energy is relative to fcc Ca, hcp Mg, fcc Cu and black As (not its usual form).", "No moments survive from a start with parallel spins.", "The band gap is indirect, from Γ to M. The least direct gap lies at Γ.", "At its size, the gap in r²SCAN is typically 20 to 40% too narrow, by our tests, and can be under half the real one."]}, "run_times": {"relaxation_and_ground_state": ["The learned potential PET-MAD, first guess at the structure, which DFT may not use (11 atoms): 12 s on 4 vCPUs (AMD EPYC).", "r²SCAN single point, 3 runs (11 atoms): from 12 s (225 k-points) to 43 s (54 k-points, spin-polarised) on 4 vCPUs, summing to 70 s.", "r²SCAN relaxation (11 atoms, 98 k-points, 5 steps): 14 s on 4 vCPUs (AMD EPYC).", "r²SCAN single point with band energies (11 atoms, 144 k-points, bands at 96 k-points): 12 s on 16 vCPUs (AMD EPYC).", "r²SCAN single point with band energies (11 atoms, 144 k-points, bands at 27 k-points): 17 s on 4 vCPUs (AMD EPYC).", "Together these used 11 vCPU-minutes."]}}